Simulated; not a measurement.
{"formula": "Sr2Pt3O8", "space_group": "C2/m", "property": "elastic stiffness", "method": {"name": "r²SCAN, from the stresses under strains of about 1% with the atoms relaxed, at 0 K", "program": "dft", "known_error": "In our tests of r²SCAN on semiconductors and insulators without moments, the bulk modulus was typically 6% from the measured one (167 crystals), and the shear modulus 4%, mostly too high (57)."}, "notes": ["The constants are the independent ones, in Voigt's notation, with x along a and y in the plane of a and b.", "The first three moduli are a polycrystal's, as Hill's means of Reuss's and Voigt's bounds, and they give the sound speeds and the Debye temperature. The hydrostatic bulk modulus is a single crystal's, in the limit of zero pressure. The minimum conductivity is Cahill's estimate of what vibrations alone would carry in the same solid fully disordered, at high temperature, and isn't the crystal's.", "An elastically stable crystal can still have unstable vibrations.", "The values leave out spin–orbit coupling.", "The remaining notes are on the crystal's structure and ground state.", "In our tests on compounds of Rh, Ir, Pd, Pt or Au with oxygen or a halogen, the gap in r²SCAN was typically 30 to 50% narrower than HSE06's, which may itself be too wide."], "structure": {"cell": {"a": 11.575, "b": 6.306, "c": 5.37, "beta": 110.24}, "sites": [["Sr", "4i", 0.2802, 0, 0.8361], ["Pt", "2a", 0, 0, 0], ["Pt", "4h", 0, 0.2529, 0.5], ["O", "4i", 0.091, 0, 0.4016], ["O", "4i", 0.4031, 0, 0.5545], ["O", "8j", 0.1007, 0.2217, 0.8909]], "relaxed_in": "r²SCAN", "starting_structure": "a calculated one from the Alexandria database"}, "values": {"bulk_modulus_GPa": 125, "shear_modulus_GPa": 40.7, "young_modulus_GPa": 110, "poisson_ratio": 0.35, "elastically_stable": true, "elastic_constants_GPa": {"C11": 160, "C12": 79.9, "C13": 93.3, "C22": 219, "C23": 108, "C33": 206, "C44": 45.6, "C55": 47.8, "C66": 21.5, "C15": -6.7, "C25": -7.8, "C35": -8.5, "C46": -2.2}, "density_g_per_cm3": 8.02, "hydrostatic_bulk_modulus_GPa": 122, "bulk_modulus_bounds_GPa": [122, 127], "shear_modulus_bounds_GPa": [38.2, 43.2], "universal_anisotropy_index": 0.69, "bulk_over_shear_modulus": 3.07, "young_moduli_along_x_y_z_GPa": [111, 154, 130], "linear_compressibilities_along_x_y_z_per_TPa": [4.12, 2.17, 1.91], "longitudinal_sound_speed_km_per_s": 4.72, "transverse_sound_speed_km_per_s": 2.25, "mean_sound_speed_km_per_s": 2.53, "debye_temperature_K": 312, "minimum_lattice_thermal_conductivity_W_per_m_K": 0.88}, "ground_state": {"method": "r²SCAN", "program": "dft", "energy_above_hull_meV_per_atom": 0, "magnetic_order": "none"}, "run_times": {"this_property": ["r²SCAN relaxation in a fixed cell for the elastic constants, 9 runs (13 atoms, 120 k-points): from 8 s (2 steps) to 17 s (5 steps) on 16 vCPUs (AMD EPYC), summing to 2.0 min."]}}